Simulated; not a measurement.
{"formula": "Tl2TcCl2F4", "space_group": "C2/m", "property": "magnetic ordering temperature, exchange couplings and magnons", "method": {"name": "r²SCAN fit to collinear orders' energies, with a classical Monte Carlo", "program": "The DFT code and UppASD 6.0.2", "known_error": "On insulators in our tests, it came within a quarter of the measured ordering temperature for 8 of 17, and was mostly too high."}, "notes": ["These values belong to the calculated collinear order, which may well not be the real one, and another order would have others.", "The couplings are from the energies of collinear orders, with the relaxed crystal held. 18 runs were made, in cells of up to 36 atoms. The k-meshes have 15 to 36 points.", "The model leaves out anisotropy, which can hold a collinear order against a small gain.", "The Curie–Weiss temperature is much rougher than an ordering temperature, and can have the wrong sign where couplings compete.", "A coupling's neighbours are the number of such pairs that an atom of its first site has, on average.", "With the same couplings, quantum spins S would have mean-field and Curie–Weiss temperatures (S + 1)/S times as large as these classical ones.", "The values leave out spin–orbit coupling.", "The remaining notes are on the crystal's structure and ground state.", "r²SCAN can choose the wrong magnetic order, or give one to a crystal that really has none."], "caution": "Some of these results are doubtful; see the notes after them.", "values": {"neel_temperature_K": null, "mean_field_temperature_K": null, "curie_weiss_temperature_K": -9.4, "model_keeps_the_order": false, "magnon_bandwidth_meV": null, "mean_spins_with_what_they_induce_μB": {"Tc": 3.0}, "chief_couplings": [{"pair": "Tc–Tc", "distance_Å": 5.19, "neighbours": 2, "spins": "opposed", "J_meV": -0.25}, {"pair": "Tc–Tc", "distance_Å": 6.2, "neighbours": 2, "spins": "parallel", "J_meV": -0.36}, {"pair": "Tc–Tc", "distance_Å": 6.55, "neighbours": 4, "spins": "opposed", "J_meV": -0.36}, {"pair": "Tc–Tc", "distance_Å": 8.09, "neighbours": 4, "spins": "opposed", "J_meV": 0.01}, {"pair": "Tc–Tc", "distance_Å": 8.15, "neighbours": 4, "spins": "parallel", "J_meV": 0.04}, {"pair": "Tc–Tc", "distance_Å": 8.56, "neighbours": 4, "spins": "parallel", "J_meV": 0.01}]}, "structure": {"cell": {"a": 11.547, "b": 6.205, "c": 5.188, "beta": 93.29}, "sites": [["Tl", "4i", 0.3609, 0, 0.3304], ["Tc", "2a", 0, 0, 0], ["Cl", "4i", 0.1838, 0, 0.8178], ["F", "8j", 0.0539, 0.2281, 0.2338]], "relaxed_in": "r²SCAN", "starting_structure": "a calculated one from the Alexandria database"}, "ground_state": {"method": "r²SCAN", "program": "dft", "energy_above_hull_meV_per_atom": 31, "magnetic_order": "antiferromagnetic"}, "notes_on_the_results": {"notes": ["They are fitted to E = −Σ J e·e over pairs of unit vectors, so a positive J favours parallel spins. There are 6 couplings, out to 8.6 Å, which take in those of longer bonds. The fit misses the energies by 0.01 meV per spin, where those energies span 1.9 meV per spin.", "All of one atom's couplings add up to: Tc +1.36 meV. In such a sum each counts as positive where it favours this order. In the model, parallel spins lie 1.9 meV per spin above this order, with the structure held.", "Cooled in UppASD, the model ends in a spiral or canted state, 0.18 meV per spin below this order. That gain is 20.6% of the cooled state's energy. In that state the Tc–Tc pairs at 6.20 Å that are parallel in this order have a mean cosine of −0.50, and the Tc–Tc pairs at 6.55 Å that are opposed in this order have a mean cosine of −0.50.", "In a classical Monte Carlo (UppASD) the cooled state orders at 3.9 K, against 6.6 K in mean field. Since that state isn't the collinear order that was calculated, neither of its temperatures is given as a value.", "The remaining notes are on the crystal's structure and ground state.", "Without a U, the gap in r²SCAN of a compound with moments on an open d shell can be several times too narrow."]}, "run_times": {"this_property": ["r²SCAN single point, 6 runs (18 atoms, spin-polarised): from 15 s (30 k-points) to 24 s (24 k-points) on 4 vCPUs (Intel Xeon), summing to 2.0 min.", "r²SCAN single point, 12 runs (spin-polarised): from 7 s (18 atoms, 30 k-points) to 45 s (36 atoms, 18 k-points) on 16 vCPUs, summing to 4.1 min.", "UppASD, classical Heisenberg Monte Carlo temperature scan with the model's ground state (2 spins and 20 couplings per cell, supercells of some thousands of spins): 31 s on 16 vCPUs (AMD EPYC).", "Together these used 81 vCPU-minutes."]}}